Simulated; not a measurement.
{"formula": "Rb3Ba2NpTe6", "space_group": "C2/m", "property": "magnetic ground state among collinear orders", "method": {"name": "r²SCAN+rVV10", "program": "dft", "known_error": "On compounds of Ce, Yb and the actinides in our tests, it told rightly whether a magnet has a net moment or is an antiferromagnet in 29 of 41, and gave moments to 30 of 43 that have no magnetic order."}, "notes": ["The moments are spins alone, and a site's is that within a sphere whose radius is about 0.4 of its atom's shortest bond.", "A label such as Te1 counts that element's sites, in the structure's order.", "The values with spin–orbit coupling rest on a further run, with no atom moved and the spins started along c. All the others leave it out. A small change in an actinide's spin doesn't show that the coupling matters little.", "A partly filled 5f shell has several states in r²SCAN, and a calculation can end in one that is up to 0.1 eV per atom above the lowest, with another gap and another ranking of the magnetic orders.", "The moments on neptunium are the spins alone, without the orbital moment, which opposes the spin and is usually as large or larger. The real moments on neptunium, and their order, may be quite different, or they may vanish.", "The fillings of the 5f orbitals in these states weren't compared, so some of the difference between them may not be a coupling of the spins."], "caution": "Some of these results are doubtful; see the notes after them.", "structure": {"cell": {"a": 8.364, "b": 14.437, "c": 8.896, "beta": 108.31}, "sites": [["Rb", "2a", 0, 0, 0], ["Rb", "4g", 0, 0.323, 0], ["Ba", "4h", 0, 0.1652, 0.5], ["Np", "2d", 0, 0.5, 0.5], ["Te", "4i", 0.281, 0, 0.7165], ["Te", "8j", 0.2185, 0.3516, 0.7132]], "relaxed_in": "r²SCAN+rVV10", "starting_structure": "a calculated one from the Alexandria database"}, "values": {"magnetic_order": "antiferromagnetic", "kind_of_order_is_decided_in_this_method": true, "net_moment_μB_per_formula_unit": 0.0, "site_moments_μB": {"Np": [3.2, -3.2], "Te1": [0.13, -0.13], "Te2": [0.12, -0.12]}, "with_spin_orbit": {"sizes_of_spin_moments_μB": {"Np": 2.94}}, "without_it_on_the_same_k_points": {"sizes_of_spin_moments_μB": {"Np": 3.17}}, "list_of_orders": [{"order": "the ground state's order (spins opposed in all of the Np–Np pairs at 8.39 Å and none at 8.75 Å)", "energy_meV_per_magnetic_atom": -17.6}, {"order": "spins opposed in all of the Np–Np pairs at 8.39 Å and all at 8.75 Å", "energy_meV_per_magnetic_atom": -17.6}, {"order": "spins opposed in half of the Np–Np pairs at 8.39 Å and none at 8.75 Å", "energy_meV_per_magnetic_atom": -8.4}, {"order": "spins opposed in half of the Np–Np pairs at 8.39 Å and all at 8.75 Å", "energy_meV_per_magnetic_atom": -7.8}, {"order": "parallel spins", "energy_meV_per_magnetic_atom": 0}]}, "ground_state": {"method": "r²SCAN+rVV10", "program": "dft", "energy_above_hull_meV_per_atom": 77}, "notes_on_the_results": {"notes": ["By their coarse meshes of k-points, the list's energies can be several meV off.", "Spins are opposed in all of the Np–Np pairs at 8.34 Å and in none at 8.36 Å. The spins form alternating (010) layers, 7.2 Å apart. With its spins parallel, the net moment is 2.00 μB per formula unit, which counts the spin outside the spheres too.", "This is the lowest state found from six collinear starts. The list's distances and energies, per Np, are from rougher runs with fewer k-points, on the structure to which parallel spins first relaxed. With the two compared states relaxed and with the full k-points, this state lies 21 meV per Np below parallel spins. The list leaves out further states, from −0.1 up.", "The ground state's band edges weren't searched for again with spin–orbit coupling, so its gap with that may be too wide.", "In r²SCAN+rVV10, a gap as narrow as this crystal's is often half the real one, or less."]}}